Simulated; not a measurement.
{"formula": "HgGa4P4Se", "space_group": "R3m", "property": "point defect", "of": {"defect": "Si on Ga's site", "site": ["Ga", "3a", 0, 0, 0.795]}, "method": {"name": "DD-RSH-CAM supercell at one k-point, with the atoms held where r²SCAN left them after a search in PBEsol, and corrected for its size", "program": "VASP 6.6.1, with our DFT code for the band gap and the permittivities, and pydefect 0.10.1 for the correction", "known_error": "Seventeen donors' levels were 0.19 eV from measured ones on average, but the six deeper than 0.1 eV were 0.4 off and the worst 1.7."}, "notes": ["Only the nearest neighbours are listed, so longer bonds may be left out.", "A shallow level's depth isn't the hybrid's own, since the model takes its mass and permittivity from the study in r²SCAN.", "The remaining notes are on the crystal's structure and ground state.", "With spin–orbit coupling a gap in r²SCAN is usually too narrow, so it needn't be nearer the real one than the gap without."], "caution": "The crystal's structure or ground state is in some doubt; see the notes after the results.", "structure": {"cell": {"a": 3.904, "c": 49.27}, "sites": [["Hg", "3a", 0, 0, 0], ["Ga", "3a", 0, 0, 0.1919], ["Ga", "3a", 0, 0, 0.398], ["Ga", "3a", 0, 0, 0.5885], ["Ga", "3a", 0, 0, 0.795], ["P", "3a", 0, 0, 0.0494], ["P", "3a", 0, 0, 0.2399], ["P", "3a", 0, 0, 0.4461], ["P", "3a", 0, 0, 0.843], ["Se", "3a", 0, 0, 0.6374]], "relaxed_in": "r²SCAN", "starting_structure": "a calculated one, made by putting other elements into a structure from the Materials Project or the Crystallography Open Database and relaxing it with the learned potential PET-OMat"}, "values": {"host_band_gap_eV": 1.75, "stable_charges": [1, 0], "transition_levels": [{"charges": "+1/0", "above_valence_band_eV": 1.75, "below_conduction_band_eV": 0.0, "kind": "shallow donor"}]}, "ground_state": {"method": "r²SCAN", "program": "our DFT code", "energy_above_hull_meV_per_atom": 29, "magnetic_order": "none"}, "notes_on_the_results": {"notes": ["Charges from +1 to −1 were calculated, in a supercell of 70 atoms whose images lie 10.3 Å apart. There, at one mean-value k-point, away from Γ, VASP relaxed 14 defect structures with PBEsol, and then, with r²SCAN, the best at each charge that the defect held. A relaxation stops, often at its first step in the second functional, once it is predicted to gain under 4 meV more in the first or 8 meV in the second, and that gain is counted. One that runs out of steps may have up to 50 meV left. The size correction (after Kumagai and Oba) uses a static permittivity of 12.9 to 14.5 by axis. Of three sites it is on the one that is lowest at a charge of +1, by 0.05 and 0.07 eV in PBEsol. Its other charges were started only there, and on another site its levels may differ. Of the four sites that Ga has, only three were calculated.", "VASP then ran DD-RSH-CAM on three of the defect's structures and on the perfect cell, with the atoms held. Those are the states that were stable in r²SCAN or might become so, and the hybrid hasn't tested any other charge. The valence-band top is the perfect cell's highest level, moved by r²SCAN's step from its k-point to the true top, and the gap of 1.8 eV is DD-RSH-CAM's by our DFT code. These values leave out spin–orbit coupling, which narrows the ground state's gap by 0.11 eV. DD-RSH-CAM's share of exact exchange falls from 100% at short range to 10% at long range, which is the inverse of the crystal's electronic permittivity, and is half way between at 0.4 Å.", "As the Fermi level rises through the gap, the defect's charge goes from +1 to 0. (+1/0) is shallow: no deeper state of its electron was found, and a hydrogen-like model with a calculated band mass of 0.13 free-electron masses binds it by under 0.01 eV. No negative state was found to be stable in the gap (though the crossing (+1/−1) lies only 0.30 eV inside the conduction band).", "Counting from the valence-band top, the study from r²SCAN's energies, in HSE06's gap of 1.6 eV, has (+1/0) shallow, under 0.01 eV from the conduction-band bottom by a hydrogen-like model.", "At a charge of +1, it has 4 P at 2.28 to 2.31 Å, where Ga had 4 P at 2.38 Å.", "The remaining notes are on the crystal's structure and ground state.", "Without spin–orbit coupling, a narrow gap in r²SCAN of a compound of Sb, Te, Hg or Tl can be too wide as well as too narrow."]}, "run_times": {"this_property": ["Our DFT code, r²SCAN DFPT permittivity and Born charges with their ground state (10 atoms, 128 k-points, 1,024-point k-mesh for the density and further k-points of its own for the field's response): 1.9 min on 16 vCPUs (AMD EPYC).", "Our DFT code, RPA@r²SCAN dielectric matrix at one q-point with its ground state (10 atoms, 4 k-points, 904 empty bands, 150 eV screening cutoff): 10 s on 16 vCPUs (AMD EPYC).", "Our DFT code, DD-RSH-CAM single point (10 atoms, 100 k-points): 30 min on 16 vCPUs (AMD EPYC).", "Our DFT code, DD-RSH-CAM's screened stand-in single point with band energies (10 atoms, 100 k-points, bands at 2 k-points): 37 min on 16 vCPUs (AMD EPYC).", "Our DFT code, r²SCAN single point (10 atoms, 49 k-points): 11 s on 4 vCPUs (AMD EPYC).", "Our DFT code, HSE06 single point with band energies (10 atoms, 100 k-points, bands at 2 k-points): 40 min on 16 vCPUs (AMD EPYC).", "Our DFT code, r²SCAN single point with band energies (10 atoms, 121 k-points, bands at 4 k-points): 13 s on 4 vCPUs (AMD EPYC).", "Our DFT code, r²SCAN DFPT Γ-point phonons, permittivity and Born charges with their ground state (10 atoms, 128 k-points, 1,024-point k-mesh for the density and further k-points of its own for the field's response): 2.3 min on 16 vCPUs (AMD EPYC).", "pydefect, finite-size charge corrections, 15 runs: 2 to 3 s each on 4 vCPUs, summing to 37 s.", "Its runs, timed or not, include those on the perfect crystal, and the semilocal search for the defect's structures."]}}